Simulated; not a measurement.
{"formula": "ScHfFeCo", "space_group": "P4mm", "property": "orbital make-up of the electronic states", "method": {"name": "r²SCAN, with Löwdin's projections of the states", "program": "our DFT code", "known_error": "In our tests on 61 crystals, our DFT code and VASP agreed within 0.05 eV on a centre and 1 point on a share nine times in ten, but another choice of orbitals often changes a share by 10 to 60% of itself, and typically moves a centre by 0.1 eV, or by 0.3 for an early metal's d and 0.7 for a metal's p."}, "notes": ["Our DFT code projects the states on free atoms' orbitals, made orthogonal by Löwdin's method, and our own script averages over energy, so counts and shares are approximate.", "A shell's centre is the mean energy of the middle 80% of its filled states, over all its element's atoms, and its marks are the means around their 10% and 90% points. Its count includes its share of the bonds, so a formally empty shell has one too.", "Energies are from the Fermi level, and states are counted down to −12 eV, or −17 for Sc 3d and Hf 5d. A shell may have gaps between its marks, so its centre is a mean and needn't be a level. Weight in a distant band can pull a mark far out, and the centre too.", "Densities of states are of both spins, and are converged to about 5%, except beside narrow peaks and in dips. Those at the Fermi level are averaged over about 0.1 eV, so beside a steep edge they take in its tail.", "The rest of the states lies in shells that aren't named, such as most elements' outer s, or in no orbital, as between the atoms. Most metals' empty p shells aren't projected on, so their neighbours' counts and shares take in part of that weight.", "The d shell of Sc is wide enough to take in part of the neighbours' states, so its weight in the filled states and at the Fermi level can be too high.", "These states are calculated without spin–orbit coupling, which would split Hf 5d.", "The remaining notes are on the crystal's structure and ground state.", "r²SCAN puts the magnetic metals Cr, Fe and Co too low in energy beside many of their compounds, so one that has been made can seem unstable, most of all where that element is among its competing phases.", "r²SCAN can give a metal moments that are too large, or that the real one lacks, and can choose the wrong order."], "structure": {"cell": {"a": 3.14, "c": 6.232}, "sites": [["Sc", "1a", 0, 0, 0], ["Hf", "1a", 0, 0, 0.4929], ["Fe", "1b", 0.5, 0.5, 0.2565], ["Co", "1b", 0.5, 0.5, 0.74]], "relaxed_in": "r²SCAN", "starting_structure": "a calculated one from the Alexandria database"}, "values": {"filled_shells": {"Sc 3d": {"electrons_per_atom": 1.9, "centre_eV": -1.81, "lower_mark_eV": -3.5, "upper_mark_eV": -0.7}, "Hf 5d": {"electrons_per_atom": 3.2, "centre_eV": -2.41, "lower_mark_eV": -4.0, "upper_mark_eV": -1.0}, "Fe 3d": {"electrons_per_atom": 7.0, "centre_eV": -1.42, "lower_mark_eV": -2.7, "upper_mark_eV": -0.7}, "Co 3d": {"electrons_per_atom": 7.9, "centre_eV": -2.02, "lower_mark_eV": -3.3, "upper_mark_eV": -1.0}}, "states_at_the_fermi_level_per_eV_per_atom": 0.24, "mean_states_per_eV_per_atom_in_ranges_from_the_fermi_level": {"−1.5 to 0 eV": 1.5, "−0.3 to 0 eV": 0.26, "0 to 0.3 eV": 0.32, "0 to 1.5 eV": 0.7}, "shares_at_the_fermi_level_percent": {"Fe 3d": 26, "Sc 3d": 17, "Hf 5d": 15, "Co 3d": 10, "the rest": 33}, "states_at_the_fermi_level_per_eV_per_atom_of_its_element": {"Sc 3d": 0.17, "Hf 5d": 0.14, "Fe 3d": 0.25, "Co 3d": 0.095}}, "ground_state": {"method": "r²SCAN", "program": "our DFT code", "energy_above_hull_meV_per_atom": 93, "magnetic_order": "ferrimagnetic", "kind_of_order_is_decided_in_this_method": false}, "notes_on_the_results": {"notes": ["Within 1.5 eV of the Fermi level the density of states, per eV and atom and averaged over about 0.1 eV, is highest (2.79) at −1.15 eV. It stays above half of that from −2.33 to −0.73 eV, which reaches beyond those 1.5 eV. Within 1.5 eV of the Fermi level it is lowest (0.24) at the Fermi level."]}, "run_times": {"this_property": ["Our DFT code, r²SCAN single point with density of states (4 atoms, 726 k-points, 4,851-point k-mesh for the density of states, spin-polarised): 2.0 min on 4 vCPUs (AMD EPYC).", "Our DFT code, r²SCAN single point with density of states (4 atoms, 2,601 k-points, 4,851-point k-mesh for the density of states, spin-polarised): 60 s on 16 vCPUs (AMD EPYC).", "Together these used 24 vCPU-minutes."]}}